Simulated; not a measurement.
{"formula": "RbLaMgCl6", "space_group": "P-31c", "property": "refractive index and optical absorption", "method": {"name": "r²SCAN+rVV10 by independent particles, moved to HSE06's gap, without excitons, local fields, phonons or spin–orbit coupling", "program": "dft", "known_error": "In our tests on 54 crystals with direct gaps over 1.2 eV, it missed the refractive index measured below the gap by 3% on average, while Abbe numbers were about a quarter too high, and absorption near the edge was often only half the measured."}, "notes": ["r²SCAN+rVV10 misplaces the f levels of La, so the transitions from or to them are unreliable.", "The onsets rest on HSE06's gap, which is too narrow in such halides, and leave out excitons, which lower a real edge and so take back part of that error. In our tests on five, that gap lay from 1.5 eV under the measured edge of absorption to 0.3 above it.", "The remaining notes are on the crystal's structure and ground state.", "The gap of a halide in r²SCAN+rVV10 is typically 25 to 35% too narrow, by our tests."], "structure": {"cell": {"a": 6.974, "c": 13.577}, "sites": [["Rb", "2b", 0, 0, 0], ["La", "2c", "1/3", "2/3", 0.25], ["Mg", "2d", "2/3", "1/3", 0.25], ["Cl", "12i", 0.0301, 0.3882, 0.6408]], "relaxed_in": "r²SCAN+rVV10", "starting_structure": "a calculated one from the Alexandria database"}, "values": {"refractive_index_at_long_wavelengths": 1.62, "electronic_permittivity": 2.63, "refractive_index_at_589_nm": 1.64, "refractive_index_at_589_nm_by_polarisation": {"across c": 1.65, "along c": 1.62}, "birefringence_at_long_wavelengths": 0.027, "birefringence_at_589_nm": 0.029, "abbe_number": 47, "onset_of_direct_absorption_at_1_per_μm_eV": 6.57, "onset_above_band_gap_eV": 0.03, "onset_of_direct_absorption_at_10_per_μm_eV": 6.67, "direct_absorption_at_589_nm_per_μm": 0, "efficiency_of_an_ideal_solar_cell_0.5_μm_thick_by_direct_absorption_percent": 0.0}, "ground_state": {"method": "r²SCAN+rVV10", "program": "dft", "energy_above_hull_meV_per_atom": 83, "magnetic_order": "none"}, "notes_on_the_results": {"notes": ["Every transition is moved up by 1.29 eV, which makes the least direct gap 6.54 eV, as in HSE06. That is also its band gap.", "The transition across r²SCAN+rVV10's least direct gap, at Γ, is weak: its Kane energy 2|p|²/m is 0.04 eV, as a mean over polarisations. Several states lie at each end, and the Kane energy is summed over those at one end. The first transition at that point whose mean Kane energy is 1 eV or more lies 0.83 eV higher.", "Up to 14 eV, the mean ε₂, smoothed by 0.1 eV, has peaks of 2.6 at 7.7 eV, 4.4 at 9.7 eV and 3.0 at 12.8 eV."]}, "run_times": {"this_property": ["HSE06 single point with band energies (18 atoms, 12 k-points, bands at 3 k-points): 42 s on 16 vCPUs (Intel Xeon).", "r²SCAN+rVV10 single point with independent-particle optics (18 atoms, 32 k-points, 195 bands, k·p interpolation between the k-points): 1.8 min on 4 vCPUs (Intel Xeon).", "r²SCAN+rVV10 single point with independent-particle optics (18 atoms, 32 k-points, 1 k-point for the optics, 78 empty bands): 69 s on 4 vCPUs (Intel Xeon).", "Together these used 23 vCPU-minutes."]}}